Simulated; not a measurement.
{"step": "CH2NC* → CHNC* + H*", "face": "ScSi(010)", "about": "Part of a network of reactions for the thermal atomic layer deposition of ScSi on itself. The slab was cut from the crystal at rev-vdW-DF2's lattice (a = 3.975, b = 9.870, c = 3.658 Å), and is 7.6 Å thick, with its lowest 50% of atoms held and Sc and Si outermost. In rev-vdW-DF2 it had the lowest surface energy of 26 endings of 9 low-index faces that aren't polar, each in its smallest cell, at chemical potentials midway between those of the film's equilibria with its two neighbouring solids. In rev-vdW-DF2's tests of this slab with Cl, CO and an adatom, a finer k-mesh than the energies' moved an energy of adsorption by up to 0.01 eV (0.6%), a wider cell (where the site was the same) by 0.007 eV (0.3%), and more held layers by 0.02 eV (1.1%), where the percentages are of those energies' mean size. Its low work function can bring the program's warning of density in the vacuum, but 7.5 Å more vacuum moved the energies of HN(CH₃)₂, CH₃ and Br by at most 0.001 eV (0.1% of their binding).", "method": "Plane-wave PAW DFT in our DFT code. rev-vdW-DF2 made the structures and vibrations, from starts that learned potentials proposed, and r²SCAN+rVV10, optB88-vdW and RPBE are single points on those structures. optB88-vdW is close kin to rev-vdW-DF2, so their agreement shows little, and RPBE has no dispersion, so it binds large fragments too weakly. A star marks what is adsorbed. Each fragment is alone in its cell on a clean face, where a film that grows is crowded and rough. Energies are electronic, with no zero-point energy unless they say so. The slab is Sc32Si32, with its lowest 32 atoms held, in a cell of 1.16 nm² by 25 Å, with a dipole correction. Its k-mesh is 2×2 shifted for structures and 3×3 for energies, which are extrapolated from a Gaussian smearing of 0.2 eV. Each energy had a search for lower electronic states. rev-vdW-DF2's also tested for a magnet, and the other methods have spin only where it found one. Wavenumbers are with the slab held still, so by the reduced mass the stretch of a bond to one of its atoms is too low, by up to about half where that atom is much the lighter. Reactants and products are each at their lowest found, and apart, from runs that aren't among those timed here. Atoms count as bonded within 1.22 times the sum of their covalent radii plus 0.1 Å, and hollows of different stacking aren't told apart.", "search": "The learned potential PET-MAD began 18 scans and 40 guesses with the bonds half made, and refined the lowest, which it also tried at 24 other places. Another learned potential climbed from 32 copies of the lowest tops. DFT tried 2 of the lowest paths, and a lower one may exist. Moves between sites and conformers are taken to be faster than the step. One calculator jumped between all these structures, which is the likely cause of any warning on its trajectory's energy.", "known_errors": ["Against 15 barriers of small molecules on Ru, Rh, Ir and NiAl, derived from measurements (three are those of functionals that match molecular beams, one of them RPBE), the mean absolute error was 0.41 eV (46% of the mean size) in rev-vdW-DF2, 0.50 (55%) in r²SCAN+rVV10, 0.35 (39%) in optB88-vdW and 0.16 (18%) in RPBE. On average rev-vdW-DF2 put the 7 from the gas 0.56 eV (77%) too low, the 5 splittings on the surface 0.29 eV (31%) too low and the 3 recombinations 0.28 eV (22%) too high. In rev-vdW-DF2, 29 differences between them of over 0.2 eV (0.87 on average) were 58% off, and 86% had the right sign. So rev-vdW-DF2 missed our pass mark (0.2 eV and 25%, with differences under 50% off and 85% right in sign). RPBE met it. Trends between faces are barely tested. No measured case had a halogen, a precursor or a large ligand, or was on Mo or a silicide.", "A random 162 steps were searched again on PET-MAD alone, about three times as hard and from another seed. In rev-vdW-DF2 its top was over 0.1 eV lower (about 14% of a typical barrier) in 24, and that much higher in 11. Only 10 of the lower ones were converged saddles that lead to the products, and those were at most 0.5 eV lower.", "As a test of the program alone, VASP made r²SCAN+rVV10 single points on the same structures for 1099 steps of smaller fragments without spin. Its barriers differed from our DFT code's by a mean 0.004 eV (0.6% of their mean size), and by at most 0.03."], "outcome": "The top is a saddle that was converged on DFT's forces, with a negative curvature along its mode. DFT relaxations from its two sides gave the structures before and after it. Those could stop at 0.05 eV/Å, so either may be a shelf and no true minimum.", "top_above_the_reactants_eV": {"rev-vdW-DF2": 1.09, "r²SCAN+rVV10": 1.16, "optB88-vdW": 1.13, "RPBE": 1.14, "range": "0.07 eV, 6% of their mean size (0.07 eV without RPBE)"}, "reaction_energy_eV": {"rev-vdW-DF2": 0.32, "r²SCAN+rVV10": 0.34, "optB88-vdW": 0.26, "RPBE": 0.24, "range": "0.10 eV, 34% of their mean size (0.08 eV without RPBE)", "signs": "agree"}, "rates": {"about": "By transition-state theory, at kT/h over the highest in free energy of the top and the two sides, with no tunnelling, diffusion or count of equivalent paths. Where two fragments meet, a constant is per site, and is to be multiplied by both coverages. The adsorbate's atoms vibrate harmonically on a rigid slab, with imaginary modes and those under 50 cm⁻¹ raised to that, which understates the entropy of what is loosely bound.", "°C": [200, 300, 400], "forward": {"rev-vdW-DF2_zero_point_change_to_the_top_eV": -0.18, "rev-vdW-DF2_prefactor_over_the_top_at_300_°C_per_s": "6.5e+12", "log10_rate_constant_per_s": {"rev-vdW-DF2": [3.1, 4.8, 6.1], "r²SCAN+rVV10": [2.3, 4.2, 5.5], "optB88-vdW": [2.6, 4.4, 5.7], "RPBE": [2.5, 4.4, 5.7], "range": [0.8, 0.6, 0.6], "range_without_RPBE": [0.8, 0.6, 0.6]}}, "backward": {"rev-vdW-DF2_zero_point_change_to_the_top_eV": -0.03, "rev-vdW-DF2_prefactor_over_the_top_at_300_°C_per_s": "5.2e+12", "log10_rate_constant_per_s": {"rev-vdW-DF2": [4.8, 6.2, 7.2], "r²SCAN+rVV10": [4.2, 5.7, 6.8], "optB88-vdW": [3.7, 5.3, 6.4], "RPBE": [3.5, 5.1, 6.2], "range": [1.3, 1.1, 1.0], "range_without_RPBE": [1.1, 0.9, 0.8]}}}, "in_rev-vdW-DF2": {"apart": {"CH2NC*": "C to 4 Sc and 1 Si; N to 2 Sc; C to 1 Sc", "CHNC*": "C to 2 Sc (×2); N to 1 Sc", "H*": "H to 2 Sc"}, "along_the_path": {"before": {"eV_against_the_top_on_the_structures_mesh": -0.92, "parting_C3–H4_Å": 1.12, "bonded": "C to 2 Sc and 1 Si; N to 1 Sc; C to 2 Sc"}, "top": {"eV_against_the_top_on_the_structures_mesh": 0.0, "parting_C3–H4_Å": 1.7, "bonded": "C to 2 Sc and 1 Si; N to 1 Sc; C to 2 Sc; H to 1 Sc"}, "after": {"eV_against_the_top_on_the_structures_mesh": -0.45, "parting_C3–H4_Å": 2.58, "bonded": "C to 2 Sc and 1 Si; N to 1 Sc; C to 2 Sc; H to 2 Sc and 1 Si"}}, "at_the_top": {"bonds_to_the_slab_Å": {"C1–Sc(s)": [2.14, 2.39], "C1–Si(s)": [2.23], "N2–Sc(s)": [2.37], "C3–Sc(s)": [2.26, 2.46], "H4–Sc(s)": [1.97]}, "own_bonds_Å": {"C1–N2": 1.3, "N2–C3": 1.36, "C3–H5": 1.11}, "bader_charge_e": -1.91, "bader_charges_e": {"C1": -0.24, "N2": -1.31, "C3": -0.04, "H4": -0.32, "H5": -0.0}, "work_function_eV": {"clean": 2.93, "with_it": 3.47}, "d_band_centre_of_the_bonded_atoms_when_clean_eV": 1.38, "largest_move_of_a_slab_atom_Å": 0.37, "wavenumbers_cm-1": "999i 182 222 265 295 329 469 571 608 737 1119 1131 1272 1387 2833", "structure_Å": "C1 0.00 0.00 1.28; N2 0.36 -0.95 2.10; C3 0.29 -2.27 1.81; H4 -1.25 -2.17 1.11; H5 0.48 -2.93 2.68; Si(s) -0.68 -0.99 -0.59; Sc(s) -0.78 1.60 0.09; Sc(s) 1.84 -1.14 0.26; Sc(s) -0.35 -3.61 0.11"}}, "run_times": ["a search for a fragment's poses with the learned potential PET-MAD (69 atoms): 244 s on 16 vCPUs (AMD EPYC).", "a search for a step's saddles with the learned potential PET-MAD (69 atoms): 476 s on 16 vCPUs (AMD EPYC).", "rev-vdW-DF2 search for a saddle and its ends in our DFT code, with the learned potential PET-MAD choosing the steps (69 atoms): 1,117 s on 16 vCPUs (Intel Xeon).", "rev-vdW-DF2 relaxation of a slab in our DFT code (64 atoms): 66 s on 16 vCPUs (Intel Xeon).", "rev-vdW-DF2 single point on a slab in our DFT code, with a search for lower electronic states, 3 runs (64 to 69 atoms): 26 to 254 s each on 16 vCPUs (AMD EPYC, Intel Xeon).", "r²SCAN+rVV10 single point on a slab in our DFT code, with a search for lower electronic states, 2 runs (64 to 69 atoms): 99 to 400 s each on 16 vCPUs (AMD EPYC, Intel Xeon).", "optB88-vdW single point on a slab in our DFT code, with a search for lower electronic states, 2 runs (64 to 69 atoms): 34 to 155 s each on 16 vCPUs (AMD EPYC, Intel Xeon).", "RPBE single point on a slab in our DFT code, with a search for lower electronic states, 2 runs (64 to 69 atoms): 48 to 59 s each on 16 vCPUs (Intel Xeon).", "searches for saddles and their ends with a learned potential, and not DFT (69 atoms): 20 s on one shared H100.", "rev-vdW-DF2 force constants of an adsorbate by finite differences in our DFT code (69 atoms): 456 s on 16 vCPUs (Intel Xeon)."]}